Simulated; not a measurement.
{"formula": "Tl2U3O8(TeO3)2", "space_group": "P-1", "property": "spin–orbit splittings at the band edges", "method": {"name": "r²SCAN with spin–orbit coupling", "program": "dft", "known_error": "In our tests on 11 semiconductors with no atom heavier than tellurium, r²SCAN's split-off energies were typically 5% under the measured ones (in Carrier and Wei, arXiv:cond-mat/0403409), while its gaps are usually too narrow, and its spin splittings have had only one test against measurement (Sakano et al., arXiv:1205.3005)."}, "notes": ["The bands, and so the gap, were made self-consistent with spin–orbit coupling, with no atom moved.", "The crystal has an inversion, which with time reversal keeps every level twofold, so no band's spins are split.", "Coordinates of k are in the reciprocal axes of the conventional cell.", "The remaining notes are on the crystal's structure and ground state.", "Where empty 5f levels set the gap, that in r²SCAN can be far narrower than a hybrid functional's, and we haven't tested it against measurement.", "With spin–orbit coupling a gap in r²SCAN is usually too narrow, so it needn't be nearer the real one than the gap without."], "values": {"r²SCAN_gap_without_the_coupling_eV": 2.23, "r²SCAN_gap_with_the_coupling_eV": 1.88, "valence_top_at": "zone-boundary point k = (0, 0.5, −0.5)", "conduction_bottom_at": "near k = (0.42, 0.21, −0.58)", "valence_spin_splitting_meV": 0, "valence_spin_splitting_coefficient_α_eV_Å": 0, "conduction_spin_splitting_meV": 0, "conduction_spin_splitting_coefficient_α_eV_Å": 0}, "structure": {"cell": {"a": 7.004, "b": 7.154, "c": 8.122, "alpha": 105.92, "beta": 101.57, "gamma": 99}, "sites": [["Tl", "2i", 0.2963, 0.6136, 0.1654], ["U", "1a", 0, 0, 0], ["U", "2i", 0.3978, 0.8296, 0.7634], ["Te", "2i", 0.1601, 0.318, 0.4843], ["O", "2i", 0.0398, 0.2183, 0.9255], ["O", "2i", 0.0361, 0.7951, 0.7338], ["O", "2i", 0.1961, 0.5854, 0.4877], ["O", "2i", 0.3191, 0.9888, 0.0261], ["O", "2i", 0.3605, 0.2567, 0.372], ["O", "2i", 0.3816, 0.0352, 0.6753], ["O", "2i", 0.3977, 0.6093, 0.8383]], "relaxed_in": "r²SCAN", "starting_structure": "a guess, made by putting other elements into another crystal's structure, and relaxing or resizing it with learned potentials"}, "ground_state": {"method": "r²SCAN", "program": "dft", "energy_above_hull_meV_per_atom": 0, "magnetic_order": "none"}, "notes_on_the_results": {"notes": ["Without the coupling, neither edge is a threefold level that lies clear of the other bands, so no split-off energy is given."]}, "run_times": {"this_property": ["r²SCAN+SOC single point with band energies (21 atoms, 36 k-points, with a search for the band edges over many further k-points): 37 s on 16 vCPUs (Intel Xeon)."]}}